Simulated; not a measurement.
{"formula": "BaLaSi2", "space_group": "Cmcm", "property": "surface energy and work function", "of": {"face": "(0 1 0)", "termination": "Ba, with 2 Si at 2.22 Å beneath it as cut"}, "method": {"name": "r²SCAN on a slab", "program": "dft", "known_error": "In our r²SCAN tests on four faces of Fe and Ni, work functions were 0.25 to 1.0 eV too low, and Fe's mean surface energy matched measurement; other magnets' are untested."}, "notes": ["Those differ slightly, which adds to the error of any difference between the runs, and can by itself fail a check.", "The slab was started in the crystal's magnetic order, and no other was tried at the face.", "The surface stress is rough: in our test on one face of a metal, it went from 0.8 to 1.9 N/m with the mesh and the thickness.", "The cut breaks 12.7 Ba–Ba (4.19 to 4.20 Å), 12.7 Ba–La (4.18 Å) and 12.7 Ba–Si (3.76 Å) bonds per nm², for the two new faces together.", "The slab is bare and stoichiometric. A learned potential (PET-OMat) chose its cut and starting positions, from which r²SCAN relaxed it. A reconstruction may have been missed, and no other thickness was tried."], "caution": "The crystal's structure or ground state is in some doubt; see the notes after the results.", "values": {"surface_energy_J_per_m2": 0.49, "work_function_eV": 2.14, "tensile_surface_stress_averaged_over_directions_N_per_m": 0.8, "outer_atoms_move_out_from_slab_middle_A": {"Ba": -0.2}}, "structure": {"cell": {"a": 4.662, "b": 15.072, "c": 6.759}, "sites": [["Ba", "4c", 0, 0.2216, 0.25], ["La", "4c", 0, 0.9518, 0.25], ["Si", "8f", 0, 0.4258, 0.5692]], "relaxed_in": "r²SCAN", "starting_structure": "a calculated one from the Materials Project", "slab": {"atoms": 32, "thickness_A": 15.1, "surface_cell": {"a": 8.21, "b": 8.21, "gamma": 110.8}}}, "ground_state": {"method": "r²SCAN", "program": "dft", "energy_above_hull_meV_per_atom": 0, "magnetic_order": "antiferromagnetic"}, "notes_on_the_results": {"notes": ["The remaining notes are on the crystal's structure and ground state.", "Only some starts reach its moments, and DFT often gives such a metal moments that the real one lacks, so this one's may not be real."]}, "run_times": {"this_property": ["The learned potential PET-OMat, first guess at the structure, which DFT may not use (16 atoms): 11 s on 4 vCPUs (AMD EPYC).", "The learned potential PET-OMat, screening and relaxations of candidate slabs, 3 runs (at most 96 atoms): from 35 s (1 face) to 3.8 min (14 faces) on 16 vCPUs, summing to 5.1 min.", "r²SCAN relaxation in a fixed cell, 3 runs (spin-polarised, cell with vacuum): from 86 s (32 atoms, 25 k-points, 5 steps) to 3.6 min (80 atoms, 9 k-points, 5 steps) on 16 vCPUs (AMD EPYC), summing to 7.0 min.", "r²SCAN single point, with its SCF unconverged (32 atoms, 49 k-points, spin-polarised, cell with vacuum): 12 min on 16 vCPUs (AMD EPYC).", "r²SCAN single point (32 atoms, 49 k-points, spin-polarised, cell with vacuum): 23 min on 32 vCPUs (AMD EPYC).", "r²SCAN single point, 4 runs (spin-polarised): from 60 s (16 atoms, 441 k-points) to 3.4 min (48 atoms, 36 k-points, cell with vacuum) on 16 vCPUs (AMD EPYC), summing to 7.3 min.", "r²SCAN single point (80 atoms, 16 k-points, spin-polarised, cell with vacuum): 2.5 min on 32 vCPUs (AMD EPYC).", "Together these used 22 vCPU-hours.", "These runs were for 3 cuts of its faces together."]}}